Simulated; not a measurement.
{"material": "amorphous Si₂N₂O", "defect": "interstitial N", "method": "These results are calculated by density functional theory, in the hybrid HSE06 unless a key names another functional. The film is modelled by 6 periodic cells, with no surface, which were chosen from 32 for a low energy, a wide gap and few dangling bonds. First the learned potential PET-MAD-S 1.6 quenched 1 from the melt at about 60 K/ps, with springs to keep hot anions from pairing; learned NEP potentials quenched 5 from the melt at about 4 K/ps and a chosen density, with springs against gas molecules, and the learned PET-MAD-S 1.6 annealed those. r²SCAN then aged each by keeping whichever of over 100 local disturbances lowered it, and r²SCAN+rVV10 relaxed it to zero stress. Plain r²SCAN then relaxed its atoms once more. Each site is a random hollow of a cell. The film only relaxes about the defect, and isn't melted or annealed with it. The search can move the defect by a bond or more, and to another place at each charge. Our plane-wave PAW DFT code relaxed each charge at fixed volume and spin, first in r²SCAN (500 eV) from distorted starts and from the neighbouring charges' structures, and then in HSE06 (450 eV) from the best of those, at the k-point (¼, ¼, ¼), with Γ too for the band edges. Spin–orbit coupling and zero-point motion are left out. Charged cells have Kumagai and Oba's correction, and vertical levels that of Gake et al., both in our own code, with the film's dielectric constants from perturbation theory in r²SCAN, at Γ in one to three of its cells.", "known_error": "In our tests, mostly on vacancies, H and main-group guests in oxides and nitrides, a site's thermodynamic level in HSE06 moved by 0.05 eV in VASP at the same structures (root mean square), by 0.2 in a cell four times as large, and by 0.2 with 60% more starts, which moved a mean of six sites by 0.1. Most hardly moved, and a few by 1 eV or more. Those starts moved HSE06's vertical levels by 0.4 eV, and formation energies in both HSE06 and r²SCAN by 0.2, apart from two sites in Si₃N₄. Where we compared them, HSE06's gaps of such cells lay from about 1.5 eV under measured ones (SiO₂ and AlN) to about 1 over (Nb₂O₅), so whether a level near an edge is in a real film's gap isn't settled.", "check_against_measurements": "We found no measured level of an identified defect in an amorphous nitride. In HSE06, eleven vertical levels in amorphous oxides were 0.9 eV from measured absorption, photoemission and detrapping energies (root mean square), which misses our bar of 0.6, though an absorption also has the attraction that these leave out. The error in a change was 1.2 eV, against 2.1 for predicting none. HSE06's thermodynamic levels in two silicate glasses failed against redox potentials in melts: under 80% of pairs were in order, and changes were worse than predicting none. A melt compensates each charge and these cells don't, and the errors follow the defect's charge, by about 1 eV for each unit.", "definitions": "A level is the Fermi level at which two relaxed charges are equal in energy, whatever barrier lies between them. A vertical level keeps the atoms of its first charge, and has no attraction between electron and hole. Each method's edges are its own highest filled and lowest empty levels of the same cell with nothing added. They can be tail states, and they and the film's own traps can lie on the miscoordinated atoms that a fast quench leaves. U is the level at which a charge gains an electron less that at which it loses one. It is given only at sites where every carrier is on or beside the defect, so its mean needn't be the difference of the mean levels. A carrier counts as spread if under about half of it lies in a sphere of 15 atoms' volume. So small a cell can't hold a shallow, hydrogen-like state. A state with no unpaired electron is spin-restricted. Each method has its own state of each charge, which is the lowest that it found, except that one with a spread carrier has to be 0.7 eV lower to count, and one with a carrier trapped elsewhere 0.5 eV. Charges that weren't tried can be lower, as the film itself can trap further carriers. A bond is any contact within 0.45 Å of the covalent radii's sum that no third atom bridges at over 80°. Formation energies have the Fermi level at the method's own valence edge, and exchange atoms with N₂ molecules. They leave out what the glass itself gained, where undoing the defect shows a gain. An atom's spin or share is that in its Voronoi cell.", "charges_tried": ["+1", "0", "−1", "−2"], "charges_left_out_as_too_large_for_the_cell": ["−3"], "site": "1 of 6", "place_angstrom": [7.53, 5.35, 5.02], "the_host_cells_atoms_by_number_of_bonds_in_r2scan": {"N": {"3": 44}, "O": {"2": 22}, "Si": {"4": 44}}, "structure_before_relaxing_made_from_the_r2scan_host": {"lattice_angstrom": [[11.022, -0.137, 0.061], [-0.137, 10.921, 0.035], [0.061, 0.035, 10.791]], "positions_angstrom": {"N1": [3.45, 0.89, 3.95], "N2": [7.99, 3.3, 9.17], "N3": [1.53, 9.65, 4.34], "N4": [6.12, 5.06, 7.89], "N5": [3.49, 0.44, 9.02], "N6": [10.26, 2.83, 3.14], "N7": [5.55, 7.4, 6.23], "N8": [6.37, 1.04, 4.39], "N9": [5.03, 4.61, 10.49], "N10": [3.64, 9.05, 10.58], "N11": [4.93, 0.68, 6.58], "N12": [4.88, 2.7, 8.5], "N13": [4.54, 2.79, 2.05], "N14": [6.62, 2.12, 0.44], "N15": [1.38, 8.79, 1.58], "N16": [0.16, 9.2, 6.72], "N17": [6.08, 4.74, 2.17], "N18": [4.64, 6.94, 9.14], "N19": [0.5, 1.02, 10.42], "N20": [4.67, 9.4, 4.94], "N21": [1.73, 7.89, 9.53], "N22": [10.86, 1.03, 7.78], "N23": [0.22, 6.28, 5.93], "N24": [6.95, 2.76, 6.6], "N25": [2.53, 2.38, 7.16], "N26": [7.3, 9.43, 4.46], "N27": [10.36, 9.59, 9.31], "N28": [8.84, 5.11, 7.34], "N29": [10.56, 7.89, 3.03], "N30": [3.05, 0.75, 0.91], "N31": [2.53, 7.8, 6.18], "N32": [8.3, 6.75, 2.13], "N33": [10.37, 7.36, 0.24], "N34": [9.1, 0.98, 10.05], "N35": [9.21, 7.87, 5.26], "N36": [0.75, 1.43, 5.12], "N37": [8.6, 5.72, 10.04], "N38": [2.05, 6.96, 3.7], "N39": [0.64, 3.85, 7.04], "N40": [9.26, 0.19, 4.24], "N41": [9.79, 4.44, 0.94], "N42": [3.1, 6.57, 0.95], "N43": [4.09, 9.12, 7.78], "N44": [10.11, 7.2, 8.21], "O45": [8.88, 10.09, 6.84], "O46": [9.87, 9.85, 1.2], "O47": [10.54, 3.34, 9.5], "O48": [2.37, 10.61, 6.56], "O49": [6.84, 0.93, 8.58], "O50": [6.06, 7.17, 3.55], "O51": [3.49, 4.93, 3.18], "O52": [5.25, 3.57, 4.64], "O53": [3.29, 4.76, 8.22], "O54": [2.64, 5.07, 5.75], "O55": [0.96, 5.16, 2.22], "O56": [7.74, 3.3, 3.99], "O57": [2.48, 2.73, 9.91], "O58": [1.22, 2.88, 1.32], "O59": [0.76, 0.7, 2.84], "O60": [7.61, 0.08, 2.02], "O61": [5.17, 0.2, 2.26], "O62": [9.73, 3.52, 5.61], "O63": [5.55, 10.76, 10.72], "O64": [5.86, 6.99, 0.84], "O65": [9.43, 5.41, 3.97], "O66": [7.38, 7.38, 8.23], "Si67": [5.92, 6.76, 7.84], "Si68": [9.25, 3.81, 4.11], "Si69": [10.39, 4.69, 6.56], "Si70": [5.65, 3.52, 0.91], "Si71": [5.9, 1.73, 7.52], "Si72": [6.59, 2.67, 4.93], "Si73": [6.59, 6.4, 2.18], "Si74": [6.31, 0.56, 1.16], "Si75": [4.82, 4.06, 3.15], "Si76": [1.79, 0.45, 4.12], "Si77": [10.37, 7.54, 6.53], "Si78": [-0.01, 8.1, 9.4], "Si79": [3.89, 10.71, 10.58], "Si80": [7.62, 0.06, 3.66], "Si81": [3.29, 2.1, 8.67], "Si82": [8.79, 9.6, 5.28], "Si83": [3.92, 1.23, 2.32], "Si84": [9.26, 6.14, 0.75], "Si85": [4.81, 4.37, 8.78], "Si86": [4.87, 0.24, 4.88], "Si87": [9.22, 4.12, 10.12], "Si88": [6.03, 8.3, 4.73], "Si89": [10.08, 10.69, 10.61], "Si90": [1.87, 6.44, 5.35], "Si91": [4.15, 8.36, 6.25], "Si92": [1.65, 9.28, 5.99], "Si93": [9.28, 7.0, 3.66], "Si94": [0.86, 2.12, 6.69], "Si95": [7.5, 4.04, 7.65], "Si96": [10.61, 1.26, 3.86], "Si97": [2.34, 4.12, 7.06], "Si98": [3.67, 10.72, 7.55], "Si99": [4.69, 6.29, 10.82], "Si100": [10.53, 1.73, 9.34], "Si101": [10.69, 8.48, 1.47], "Si102": [2.33, 8.04, 0.41], "Si103": [8.66, 6.42, 8.5], "Si104": [7.6, 1.76, 9.76], "Si105": [0.05, 3.86, 1.82], "Si106": [10.28, 10.24, 7.7], "Si107": [1.23, 8.39, 3.25], "Si108": [1.76, 1.75, 0.3], "Si109": [2.42, 5.86, 2.42], "Si110": [3.47, 8.23, 9.07], "N111": [7.53, 5.35, 5.02]}}, "gap_in_hse06_ev": 5.14, "gap_in_r2scan_ev": 4.16, "levels": [{"charges": "+1/0", "above_valence_edge_in_hse06_ev": 1.03, "below_conduction_edge_in_hse06_ev": 4.11, "above_valence_edge_in_r2scan_ev": 0.27}, {"charges": "0/−1", "above_valence_edge_in_hse06_ev": 1.31, "below_conduction_edge_in_hse06_ev": 3.82, "above_valence_edge_in_r2scan_ev": 0.7}, {"charges": "−1/−2", "above_valence_edge_in_hse06_ev": 4.9, "below_conduction_edge_in_hse06_ev": 0.23, "above_valence_edge_in_r2scan_ev": 3.98}], "vertical_levels": [{"from_charge": "+1", "to_charge": "0", "above_valence_edge_in_hse06_ev": 2.65, "below_conduction_edge_in_hse06_ev": 2.49}, {"from_charge": "0", "to_charge": "−1", "above_valence_edge_in_hse06_ev": 2.59, "below_conduction_edge_in_hse06_ev": 2.54}, {"from_charge": "−2", "to_charge": "−1", "above_valence_edge_in_hse06_ev": 1.13, "below_conduction_edge_in_hse06_ev": 4.0}], "u_by_charge_in_hse06_ev": {"0": 0.28, "−1": 3.59}, "states_in_hse06": [{"charge": "+1", "unpaired_electrons": 0, "carriers": "on or beside the defect", "lowest_of_the_charges_tried_at_fermi_levels": "below 1.03 eV", "formation_energy_in_hse06_ev": 0.75, "formation_energy_in_r2scan_ev": 1.38, "correction_included_in_hse06_ev": 0.35, "bonds_of_the_added_N": "N at 1.23, Si at 1.82 Å", "N_atoms_that_moved_over_1.2_angstrom_and_may_have_moved_the_defect": 1, "new_bonds_between_anions": ["N7–N111 at 1.23 Å"], "other_minima": [{"uncorrected_energy_over_this_in_hse06_ev": 0.69, "unpaired_electrons": 0}], "unpaired_electrons_tried_in_either_method": [0, 2], "starts": {"HSE06": 2, "r²SCAN": 28}, "largest_force_ev_per_angstrom": 0.036, "relaxed_positions_of_atoms_that_moved_over_0.15_angstrom": {"N7": [5.45, 7.27, 6.51], "N18": [4.53, 6.88, 9.23], "N26": [7.39, 9.5, 4.23], "O50": [5.93, 7.3, 3.24], "O60": [7.66, 0.22, 1.95], "O64": [5.89, 6.9, 0.68], "O66": [7.32, 7.36, 8.38], "Si67": [5.88, 6.65, 8.2], "Si80": [7.69, 0.19, 3.58], "Si88": [6.11, 8.45, 4.34], "N111": [6.42, 7.33, 5.75]}}, {"charge": "0", "unpaired_electrons": 1, "carriers": "on or beside the defect", "lowest_of_the_charges_tried_at_fermi_levels": "above 1.03 eV and below 1.31 eV", "formation_energy_in_hse06_ev": 1.78, "formation_energy_in_r2scan_ev": 1.65, "bonds_of_the_added_N": "N at 1.37, Si at 1.80, Si at 2.12 Å", "N_atoms_that_moved_over_1.2_angstrom_and_may_have_moved_the_defect": 1, "new_bonds_between_anions": ["N35–N111 at 1.37 Å"], "atoms_with_most_spin": [{"atom": "N111", "spin": 0.67}, {"atom": "N35", "spin": 0.15, "from_the_added_atom_angstrom": 1.4, "bonds": "N at 1.37, Si at 1.75, Si at 1.79 Å"}], "other_minima": [{"uncorrected_energy_over_this_in_hse06_ev": 0.18, "unpaired_electrons": 1}], "unpaired_electrons_tried_in_either_method": [1, 3], "starts": {"HSE06": 2, "r²SCAN": 24}, "largest_force_ev_per_angstrom": 0.019, "relaxed_positions_of_atoms_that_moved_over_0.15_angstrom": {"N22": [11.01, 1.05, 7.87], "N26": [7.33, 9.6, 4.58], "N29": [10.41, 7.88, 3.12], "N32": [8.23, 6.64, 1.99], "N35": [9.1, 8.14, 5.65], "N40": [9.26, 0.33, 4.31], "O45": [8.95, 10.39, 7.0], "O65": [9.58, 5.29, 3.76], "Si82": [8.75, 9.89, 5.47], "Si88": [6.29, 8.22, 4.79], "Si93": [9.14, 6.8, 3.44], "Si106": [10.37, 10.31, 7.81], "N111": [8.24, 7.42, 4.88]}}, {"charge": "−1", "unpaired_electrons": 0, "carriers": "on or beside the defect", "lowest_of_the_charges_tried_at_fermi_levels": "above 1.31 eV and below 4.90 eV", "formation_energy_in_hse06_ev": 3.09, "formation_energy_in_r2scan_ev": 2.35, "correction_included_in_hse06_ev": 0.16, "bonds_of_the_added_N": "N at 1.44, Si at 1.73, Si at 1.77 Å", "N_atoms_that_moved_over_1.2_angstrom_and_may_have_moved_the_defect": 1, "new_bonds_between_anions": ["N35–N111 at 1.44 Å"], "unpaired_electrons_tried_in_either_method": [0, 2], "starts": {"HSE06": 2, "r²SCAN": 19}, "largest_force_ev_per_angstrom": 0.013, "relaxed_positions_of_atoms_that_moved_over_0.15_angstrom": {"N16": [0.26, 9.2, 6.84], "N20": [4.54, 9.52, 4.95], "N22": [11.01, 1.04, 7.86], "N26": [7.28, 9.52, 4.65], "N29": [10.43, 7.89, 3.11], "N32": [8.27, 6.63, 1.98], "N35": [9.17, 8.12, 5.65], "O45": [8.99, 10.36, 6.97], "O65": [9.67, 5.27, 3.64], "Si77": [10.44, 7.59, 6.66], "Si82": [8.77, 9.81, 5.45], "Si88": [6.67, 7.89, 4.84], "Si91": [4.27, 8.42, 6.13], "Si93": [9.16, 6.8, 3.46], "Si106": [10.4, 10.28, 7.79], "N111": [8.31, 7.22, 4.91]}}, {"charge": "−2", "unpaired_electrons": 1, "carriers": "on or beside the defect", "lowest_of_the_charges_tried_at_fermi_levels": "above 4.90 eV", "formation_energy_in_hse06_ev": 7.99, "formation_energy_in_r2scan_ev": 6.33, "correction_included_in_hse06_ev": 0.91, "bonds_of_the_added_N": "Si at 1.72, Si at 1.76 Å", "N_atoms_that_moved_over_1.2_angstrom_and_may_have_moved_the_defect": 1, "atoms_with_most_spin": [{"atom": "N111", "spin": 0.78}, {"atom": "N35", "spin": 0.12, "from_the_added_atom_angstrom": 2.3, "bonds": "Si at 1.67, Si at 1.71, Si at 2.04 Å"}], "unpaired_electrons_tried_in_either_method": [1], "starts": {"HSE06": 1, "r²SCAN": 15}, "largest_force_ev_per_angstrom": 0.036, "relaxed_positions_of_atoms_that_moved_over_0.15_angstrom": {"N16": [0.36, 9.19, 6.97], "N29": [10.38, 7.87, 3.04], "N35": [9.5, 8.08, 5.37], "O45": [9.02, 10.23, 6.86], "O50": [5.77, 7.34, 3.27], "O64": [5.85, 6.95, 0.69], "O65": [9.67, 5.39, 3.79], "Si77": [10.48, 7.6, 6.63], "Si88": [6.34, 8.02, 4.71], "Si93": [9.04, 6.95, 3.72], "Si107": [1.04, 8.34, 3.29], "N111": [7.64, 6.82, 4.69]}}]}